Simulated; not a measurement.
{"formula": "RbZn2(HPO4)(PO4)", "space_group": "P-1", "property": "lattice thermal conductivity", "of": {"temperature_K": 300}, "method": {"name": "the phonons' Boltzmann equation with three-phonon, four-phonon and isotope scattering, and wave-like tunnelling between branches, on forces from r²SCAN", "program": "The DFT code, and phono3py 4.13, with our own scripts for the force constants, the four-phonon rates and the isotopes' scattering", "known_error": "In our test of r²SCAN near 300 K on 7 crystals with such strongly damped phonons, it was typically a factor of 1.4 from the measured value, and mostly too low. None of those was a metal or a magnet, or held hydrogen. Our first tests had four-phonon rates from the quartic constants alone. With this record's method, on r²SCAN's or r²SCAN+rVV10's forces from the DFT code, 68 crystals' conductivities near 300 K lay a median of 12% above their measured values, and missed them by a factor of 1.3 on average. Most of those have no molecular ion."}, "notes": ["The conductivity is a mean over directions, for the perfect lattice as it is at 0 K, whether or not that survives to this temperature.", "The force constants were fitted to the forces in 142 randomly displaced supercells, with Born charges found by perturbation theory with r²SCAN.", "The strongest bonds set the cubic forces' share, which says little of a loosely held atom.", "The carriers' medians are weighted by the heat that each mode carries, and that of the free path needn't be the product of the other two. These medians follow whichever modes still carry the heat, so more scattering can raise them.", "Branches are counted from the lowest at each wavevector.", "The phonons' mesh has 225 wavevectors, and a listed mode's share of the heat is that of all its equivalent wavevectors together. The modes nearest Γ also stand for the longer waves that the mesh misses, so their shares, and those of the lowest frequencies, depend on the mesh.", "Tunnelling between branches is in the conductivity, and is left out of the shares of the heat and of the medians.", "Hydrogen's zero-point motion is large, and its effect on the force constants is left out. In our test, r²SCAN gave LiH 1.5 times its measured conductivity, and NaH 3 times a pressed pellet's.", "An element's sites are numbered in the order in which the structure lists them.", "Wavevectors q are in the reciprocal axes of the conventional cell.", "The remaining notes are on the crystal's structure and ground state.", "The gap in r²SCAN is typically 20 to 30% too narrow, by our tests."], "caution": "Some of these results are doubtful; see the notes after them.", "structure": {"cell": {"a": 5.237, "b": 8.87, "c": 9.76, "alpha": 75.36, "beta": 77.3, "gamma": 73.74}, "sites": [["Rb", "2i", 0.2079, 0.2064, 0.3213], ["Zn", "2i", 0.1144, 0.1166, 0.7734], ["Zn", "2i", 0.3094, 0.3887, 0.8883], ["H", "2i", 0.44, 0.5797, 0.5963], ["P", "2i", 0.17, 0.7443, 0.9506], ["P", "2i", 0.3876, 0.7471, 0.3862], ["O", "2i", 0.0282, 0.2686, 0.9021], ["O", "2i", 0.0706, 0.9046, 0.8528], ["O", "2i", 0.0849, 0.7971, 0.3863], ["O", "2i", 0.1475, 0.6116, 0.8823], ["O", "2i", 0.4285, 0.6951, 0.5493], ["O", "2i", 0.4557, 0.7265, 0.9757], ["O", "2i", 0.4732, 0.3983, 0.6844], ["O", "2i", 0.4834, 0.1119, 0.6801]], "relaxed_in": "r²SCAN", "starting_structure": "a measured one from the Crystallography Open Database"}, "values": {"conductivity_W_per_m_K": 1.1, "conductivity_by_axis_W_per_m_K": {"a": 1.1, "b": 1.1, "c": 1.0}, "principal_conductivities_W_per_m_K": [0.93, 1.1, 1.2], "isotopically_pure_conductivity_W_per_m_K": 1.1, "conductivity_in_100_nm_grains_W_per_m_K": 0.95, "conductivity_by_axis_within_one_100_nm_grain_W_per_m_K": {"a": 1.0, "b": 0.96, "c": 0.87}, "frequency_below_which_heat_is_carried_in_100_nm_grains_cm-1": {"50%": 41, "90%": 111}, "percent_of_heat_by_the_lowest_three_branches_in_100_nm_grains": 64, "lattice_thermal_diffusivity_mm2_per_s": 0.6, "isochoric_heat_capacity_MJ_per_m3_K": 1.83, "heat_carriers": {"median_free_path_nm": 12, "median_speed_km_per_s": 1.9, "median_lifetime_ps": 5.7, "percent_of_heat_capacity_that_carries_half_the_heat": 0.74}, "frequency_below_which_heat_is_carried_cm-1": {"50%": 37, "90%": 102}, "percent_of_heat_by_frequency_cm-1": {"0 to 20": 16, "20 to 40": 40, "40 to 60": 19, "60 to 80": 9, "80 to 100": 6, "100 to 120": 3, "120 to 140": 2, "140 to 160": 1, "over 160": 5}, "percent_of_heat_by_branch": {"1": 22, "2": 31, "3": 16, "4": 4, "5": 3, "6": 2, "7 to 84": 22}, "modes_that_carry_the_most_heat": [{"branch": 2, "at": "q = (0, 0, 1/5)", "equivalent_wavevectors": 2, "frequency_cm-1": 17, "speed_km_per_s": 2.4, "lifetime_ps": 35, "percent_of_heat": 3.7}, {"branch": 2, "at": "q = (0, 1/5, 0)", "equivalent_wavevectors": 2, "frequency_cm-1": 18, "speed_km_per_s": 2.2, "lifetime_ps": 34, "percent_of_heat": 3.5}, {"branch": 3, "at": "q = (1/9, 0, 0)", "equivalent_wavevectors": 2, "frequency_cm-1": 32, "speed_km_per_s": 4.1, "lifetime_ps": 9.0, "percent_of_heat": 3.0}, {"branch": 3, "at": "q = (0, 0, 1/5)", "equivalent_wavevectors": 2, "frequency_cm-1": 32, "speed_km_per_s": 4.3, "lifetime_ps": 7.2, "percent_of_heat": 2.5}, {"branch": 1, "at": "q = (0, 1/5, 0)", "equivalent_wavevectors": 2, "frequency_cm-1": 16, "speed_km_per_s": 1.9, "lifetime_ps": 31, "percent_of_heat": 2.2}, {"branch": 2, "at": "q = (1/9, 1/5, 0)", "equivalent_wavevectors": 2, "frequency_cm-1": 25, "speed_km_per_s": 2.5, "lifetime_ps": 18, "percent_of_heat": 2.2}, {"branch": 1, "at": "q = (1/9, 0, 0)", "equivalent_wavevectors": 2, "frequency_cm-1": 15, "speed_km_per_s": 2.1, "lifetime_ps": 25, "percent_of_heat": 2.1}, {"branch": 2, "at": "q = (1/9, 0, 1/5)", "equivalent_wavevectors": 2, "frequency_cm-1": 20, "speed_km_per_s": 2.4, "lifetime_ps": 20, "percent_of_heat": 2.1}], "heat_capacity_weighted_anharmonic_linewidth_percent_of_frequency": 4.1, "cubic_forces_at_classical_thermal_displacements_percent_of_harmonic": 15, "four_phonon_percent_of_heat_carrying_phonons_scattering": 13, "tunnelling_percent_of_conductivity": 26}, "ground_state": {"method": "r²SCAN", "program": "dft", "energy_above_hull_meV_per_atom": 0, "magnetic_order": "none"}, "notes_on_the_results": {"notes": ["The isotopes' scattering is by Tamura's formula, with each atom's density of modes from our own sum over 11,904 wavevectors, in place of phono3py's widths.", "The four-phonon rates are our own sum of the golden rule. Beside the quartic constants, their amplitude has the cubic ones in second order, which cancel much of the quartic term where stiff bonds swing.", "Resonances, which the three-phonon rates already count, are subtracted from the four-phonon ones, and a rate that then falls below zero is set to zero.", "The direction of the lowest principal value lies 44° from c.", "The conductivity would be 12% higher without four-phonon scattering, and unchanged in the relaxation-time approximation.", "Our own correction for the longest sound waves, which phono3py's mesh samples poorly, gives 13% of the conductivity.", "The grains' walls are taken to scatter every phonon. The conductivity in grains includes 0.29 W/(m K) of tunnelling, which was calculated again with the walls' scattering added to the modes' widths. The values by axis within one grain include tunnelling.", "Tunnelling isn't calculated again for the mean values without four-phonon scattering and with one isotope of each element, but is held at 0.29 W/(m K).", "By the fitted force constants, the lowest optical mode at Γ is 43 cm⁻¹, with 34% of its kinetic energy on O (11% on O8), 27% on Rb, 25% on Zn (22% on Zn1) and 14% on P (12% on P2); and the lowest mode of the waves that double the cell, at q = (0, 0, 1/2), is 30 cm⁻¹, moving the atoms mostly along a, with 37% of its kinetic energy on Zn (19% on Zn2 and 18% on Zn1), 37% on O and 17% on P. Under 40 cm⁻¹ the fit can be off by tens of cm⁻¹, and can hide a weak instability. A mode can be low because its atoms are heavy, so these shares needn't show which atom is held most loosely.", "At 300 K its phonons are strongly damped. Heat then also shifts their frequencies, which is left out, and can change the value by a third or more.", "A separate calculation of its harmonic spectrum, by frozen waves, found no imaginary mode at its own wavevectors."]}, "run_times": {"this_property": ["Drawing of randomly displaced supercells: 5 s on 4 vCPUs (AMD EPYC).", "r²SCAN single point, 140 runs: from 7 s (112 atoms, 2 k-points) to 60 s (140 atoms, 4 k-points) on 16 vCPUs, summing to 45 min.", "r²SCAN single point, 6 runs (84 atoms, 2 k-points): 20 to 21 s each on 4 vCPUs (Intel Xeon), summing to 2.1 min.", "r²SCAN DFPT permittivity and Born charges with their ground state (28 atoms, 24 k-points, further k-points of its own for the field's response): 36 s on 16 vCPUs (Intel Xeon).", "phono3py and our own script, phonon Boltzmann transport with three-phonon scattering and randomly sampled four-phonon processes, after a fit of force constants to given forces (28 atoms, 225 three-phonon q-points): 37 min on 60 vCPUs (AMD EPYC).", "Together these used 49 vCPU-hours."]}}